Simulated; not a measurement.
{"reaction": "P(OMe)3 + H2O → P(OH)(OMe)2 + MeOH", "what": "Exchange of OMe in trimethoxyphosphine with H2O, in the gas", "ligands": {"OMe": "methoxo", "OH": "hydroxo"}, "about": "Each species is calculated as one uncharged molecule in vacuum, in its lowest form found, whatever its form in a real solid, liquid or vapour. Molecules are chosen to fill series, and some have never been made.", "series": ["Exchange of OMe in M(OMe)3 with H2O, in the gas", "Exchange of X in PX3 with H2O, in the gas"], "method": {"program": "The DFT code, in Gaussian basis sets, with all electrons and scalar relativity (X2C).", "structures": "Shapes, conformers and spins were searched with the learned potential OrbMol-v2. The lowest few of each spin were then relaxed in PBE0-D3(BJ), which also gave the harmonic vibrations. That used x2c-TZVPPall on C and H, and the energies' basis on other atoms.", "energies": "Single points on those structures, each with a search for lower electronic states, in x2c-TZVPPall (quadruple zeta from K on) with added diffuse functions, and with no counterpoise correction. Open shells are unrestricted, and so is a singlet where that lowers it. Each species has the spin that is lowest in ωB97M-V, which is the main method. ωB97M(2) is a double hybrid.", "CCSD(T)": "On restricted Hartree–Fock orbitals, in x2c-TZVPPall, plus MP2's change on going to x2c-QZVPPall with added diffuse functions. Hf to Hg instead have cc-pwCVTZ-PP and cc-pwCVQZ-PP, with core potentials. The valence is correlated, with any shells just under it, and the rest is frozen. It isn't extrapolated to a complete basis.", "thermal_terms": "An ideal gas at 1 bar, of rigid rotors with PBE0-D3(BJ)'s unscaled harmonic vibrations. The entropy of modes under about 100 cm⁻¹ is damped by Grimme's formula. Only one conformer counts, so entropies and free energies of floppy molecules are rough. All the methods share these terms, and the spin–orbit shift.", "charges_and_bond_orders": "Intrinsic charges and spin populations come from the DFT code's own form of intrinsic atomic orbitals, and bond orders are Wiberg–Mayer indices in similar orbitals.", "spin_orbit_coupling": "Only degenerate radicals' first-order lowering is counted, from their PBE0 orbitals, or for a free atom from the DFT code's built-in PBE atom."}, "check_against_measurements": "This reaction counts as unchecked, as the check had too few cases like it. On 30 measured exchange enthalpies (nearly all the mean, per ligand, of replacing all of a centre's halides, methyls or hydrides with HF or water), ωB97M-V is off by a mean of 5 kJ/mol (11%), and passes the marks that were set beforehand.", "check_of_the_search": "Of 139 random reactions that were searched again, with 2.5 times the effort and other random starts, 0 of 263 species and 2 of 32 saddles came out over 4 kJ/mol lower. The largest fall in a barrier was 41 kJ/mol (13%). The reaction enthalpies moved by a mean of 0.1 kJ/mol (0.04%). That leaves out 1 whose repeat hadn't ended.", "products_less_reactants": {"enthalpy_at_298_K_kJ_per_mol": {"ωB97M-V": 6.2, "PBE0-D3(BJ)": 5.7, "r²SCAN-D4": 6.9, "ωB97M(2)": 8.0, "CCSD(T)": 9.3}, "agreement": "The 5 values agree on its sign. They span 4 kJ/mol, or 58% of ωB97M-V's.", "its_parts_kJ_per_mol": {"ωB97M-V electronic energy": 5.6, "spin–orbit shift": 0.0, "PBE0-D3(BJ) zero-point energy": 3.6, "heating to 298 K": -2.9}, "PBE0-D3(BJ)_entropy_at_298_K_J_per_mol_K": 15, "ωB97M-V_Gibbs_energy_at_1_bar_kJ_per_mol": {"298 K": 2, "500 K": -2, "700 K": -6}, "D3(BJ)_dispersion's_part_of_PBE0's_value_kJ_per_mol": 2.8}, "barrier": {"path": "One step, in the reactant's spin, in which one molecule of the co-reactant binds to the centre, and passes a hydrogen to the leaving ligand's donor atom. No other mechanism was searched, and one may be faster. Any complex of the two reactants isn't calculated here. Where a Lewis acid meets a base such as NH3 or H2O, the barrier from their complex can be higher by 100 kJ/mol or more.", "search": "It's the lowest found in 32 tries with the learned potential OrbMol-v2, refined in PBE0-D3(BJ). Only the potential's own saddle, which lies close by, was followed downhill to both sides.", "check_against_measurements": "This kind of step is unchecked, as the check had no such case. A check on 9 measured activation energies (of β-hydride elimination from alkyls of B, Al and Ga, and of the decay of SiH4, Si2H6 and GeH4) missed its marks, as only 5 gave a saddle in PBE0. With ωB97M-V added for such saddles, 9 of the same cases give one, and ωB97M-V is off by a mean of 10 kJ/mol (6.3%), and most on Si2H6, whose saddle lies under its products. Its changes between like molecules are 83% off, and too few are clear for a verdict.", "from_the_separate_reactants_to_the_saddle_without_tunnelling": {"enthalpy_at_298_K_kJ_per_mol": {"ωB97M-V": 152.1, "PBE0-D3(BJ)": 148.8, "r²SCAN-D4": 137.3, "ωB97M(2)": 156.7, "CCSD(T)": 161.6}, "agreement": "The 5 values agree on its sign. They span 24 kJ/mol, or 16% of ωB97M-V's.", "its_parts_kJ_per_mol": {"ωB97M-V electronic energy": 151.2, "spin–orbit shift": 0.0, "PBE0-D3(BJ) zero-point energy": 7.0, "heating to 298 K": -6.2}, "PBE0-D3(BJ)_entropy_at_298_K_J_per_mol_K": -164, "ωB97M-V_Gibbs_energy_at_1_bar_kJ_per_mol": {"298 K": 201, "500 K": 234, "700 K": 266}, "D3(BJ)_dispersion's_part_of_PBE0's_value_kJ_per_mol": -8.5}, "saddle_in_PBE0-D3(BJ)": {"imaginary_wavenumber_cm⁻¹": 246, "breaking": [{"bond": "O–H", "length_Å": 1.512, "order": 0.2}, {"bond": "P–O", "length_Å": 2.075, "order": 0.35}], "forming": [{"bond": "O–H", "length_Å": 1.016, "order": 0.62}, {"bond": "P–O", "length_Å": 1.989, "order": 0.46}], "moving_hydrogen's_intrinsic_charge_e": 0.39, "centre's_intrinsic_charge_e": 1.21, "atoms_Å": "P 0.000 0.000 0.000; C -1.247 1.911 -1.508; O -0.450 1.531 -0.401; H -2.295 1.666 -1.328; H -0.922 1.405 -2.420; H -1.144 2.989 -1.633; C 2.144 0.938 -1.853; O 1.083 0.000 -1.770; H 2.686 0.784 -2.787; H 1.713 1.937 -1.840; H 2.831 0.838 -1.009; C -1.709 -2.017 -0.569; O -1.343 -0.648 -0.610; H -1.474 -2.469 0.394; H -2.786 -2.045 -0.736; H -1.197 -2.576 -1.349; O 0.922 -1.745 -0.250; H 1.382 -0.906 -1.421; H 1.516 -1.800 0.500"}}, "rates": {"method": "Transition-state theory for this one path, with no tunnelling or recrossing, for a free precursor molecule in 100 Pa of the co-reactant. It's capped where the step or its reverse would outrun the collisions of hard spheres 5 Å across. Where the two bind by over about 90 kJ/mol, most of the precursor can be held as their complex, and reacts more slowly than this. It's the forward rate alone, in the high-pressure limit, so a small molecule at a reactor's pressure can be far slower, and a surface far faster. The rates aren't checked against measurements, and an error of 10 kJ/mol changes one 8-fold at 300 °C. The methods share their entropies, whose error can be tenfold too, and isn't in the spread.", "200 °C": {"log10_of_the_rate_per_s": {"ωB97M-V": -15.3, "PBE0-D3(BJ)": -15.0, "r²SCAN-D4": -13.7, "ωB97M(2)": -15.8, "CCSD(T)": -16.4}, "spread_across_methods_in_powers_of_ten": 2.7, "in_ωB97M-V": {"set_by": "the saddle", "ΔH_kJ_per_mol": 152, "log10_of_the_prefactor_of_exp(−ΔH/RT)_per_s": 1.4}}, "300 °C": {"log10_of_the_rate_per_s": {"ωB97M-V": -12.3, "PBE0-D3(BJ)": -12.0, "r²SCAN-D4": -10.9, "ωB97M(2)": -12.7, "CCSD(T)": -13.2}, "spread_across_methods_in_powers_of_ten": 2.2, "in_ωB97M-V": {"set_by": "the saddle", "ΔH_kJ_per_mol": 152, "log10_of_the_prefactor_of_exp(−ΔH/RT)_per_s": 1.6}}, "400 °C": {"log10_of_the_rate_per_s": {"ωB97M-V": -10.1, "PBE0-D3(BJ)": -9.9, "r²SCAN-D4": -9.0, "ωB97M(2)": -10.5, "CCSD(T)": -10.9}, "spread_across_methods_in_powers_of_ten": 1.9, "in_ωB97M-V": {"set_by": "the saddle", "ΔH_kJ_per_mol": 153, "log10_of_the_prefactor_of_exp(−ΔH/RT)_per_s": 1.7}}}, "species": [{"species": "P(OMe)3", "name": "trimethoxyphosphine", "formula": "C3H9O3P", "spin": "singlet", "starts_relaxed": {"by the learned potential": 32, "by DFT, until clearly higher": 2}, "in_PBE0-D3(BJ)": {"bonds_to_the_centre": [{"ligand": "OMe", "count": 1, "distances_Å": {"P–O": 1.628}, "bond_order": 0.81, "relaxed_force_constant_N_per_m": 430, "ligand's_intrinsic_charge_e": -0.42}, {"ligand": "OMe", "count": 1, "distances_Å": {"P–O": 1.608}, "bond_order": 0.87, "relaxed_force_constant_N_per_m": 458, "ligand's_intrinsic_charge_e": -0.4}, {"ligand": "OMe", "count": 1, "distances_Å": {"P–O": 1.643}, "bond_order": 0.79, "relaxed_force_constant_N_per_m": 392, "ligand's_intrinsic_charge_e": -0.43}], "angles_degrees": {"O–P–O": [96, 98, 103]}, "centre's_charge_e": {"intrinsic": 1.25, "Bader": 2.3}, "dipole_moment_D": 1.55, "highest_filled_level_eV": -6.97, "orbital_gap_eV": 6.83, "zero_point_energy_kJ_per_mol": 338.4, "entropy_at_298_K_J_per_mol_K": 412, "strongest_harmonic_infrared_bands_[cm⁻¹,km/mol]": [[746, 156], [778, 125], [1081, 302], [1094, 295], [3026, 112]], "atoms_Å": "P 0.000 0.000 0.000; C -2.165 0.861 1.159; O -1.563 0.453 -0.055; H -3.244 0.828 1.016; H -1.863 1.879 1.416; H -1.895 0.192 1.983; C -0.237 0.546 -2.594; O 0.204 -0.330 -1.561; H 0.044 1.577 -2.376; H -1.319 0.483 -2.706; H 0.248 0.220 -3.513; C 1.998 1.616 0.467; O 0.620 1.513 0.155; H 2.330 0.784 1.096; H 2.150 2.550 1.007; H 2.601 1.628 -0.444"}}, {"species": "H2O", "name": "water", "formula": "H2O", "smiles": "O", "spin": "singlet"}, {"species": "P(OH)(OMe)2", "name": "hydroxydimethoxyphosphine", "formula": "C2H7O3P", "spin": "singlet", "starts_relaxed": {"by the learned potential": 32, "by DFT, until clearly higher": 3}, "in_PBE0-D3(BJ)": {"bonds_to_the_centre": [{"ligand": "OH", "count": 1, "distances_Å": {"P–O": 1.624}, "bond_order": 0.86, "relaxed_force_constant_N_per_m": 434, "ligand's_intrinsic_charge_e": -0.42}, {"ligand": "OMe", "count": 1, "distances_Å": {"P–O": 1.647}, "bond_order": 0.79, "relaxed_force_constant_N_per_m": 388, "ligand's_intrinsic_charge_e": -0.43}, {"ligand": "OMe", "count": 1, "distances_Å": {"P–O": 1.622}, "bond_order": 0.85, "relaxed_force_constant_N_per_m": 414, "ligand's_intrinsic_charge_e": -0.41}], "angles_degrees": {"O–P–O": [95, 102, 104]}, "centre's_charge_e": {"intrinsic": 1.26, "Bader": 2.31}, "dipole_moment_D": 2.86, "highest_filled_level_eV": -7.33, "orbital_gap_eV": 7.08, "zero_point_energy_kJ_per_mol": 263.5, "entropy_at_298_K_J_per_mol_K": 377, "strongest_harmonic_infrared_bands_[cm⁻¹,km/mol]": [[750, 116], [847, 226], [1008, 116], [1084, 237], [1111, 132]], "atoms_Å": "P 0.000 0.000 0.000; O 1.440 -0.676 -0.326; H 1.396 -1.636 -0.385; C -2.006 -1.322 1.037; O -0.674 -1.395 0.559; H -2.197 -2.227 1.612; H -2.718 -1.265 0.210; H -2.148 -0.452 1.685; C -0.708 -0.887 -2.419; O -0.704 0.152 -1.453; H -1.083 -1.821 -1.995; H -1.363 -0.572 -3.230; H 0.298 -1.047 -2.814"}}, {"species": "MeOH", "name": "methanol", "formula": "CH4O", "smiles": "CO", "spin": "singlet"}], "run_times": ["search over shapes, conformers and spins, with the learned potential OrbMol-v2, 4 runs (3 to 16 atoms): 13 to 45 s each on 4 vCPUs (AMD EPYC).", "PBE0-D3(BJ) relaxations and vibrations, in the DFT code (16 atoms): 47 s on 8 vCPUs (AMD EPYC).", "single points in four functionals, with PBE0's charges and bond orders, in the DFT code, 2 runs (16 to 19 atoms): 37 to 84 s each on 8 vCPUs (AMD EPYC).", "PBE0-D3(BJ) relaxations and vibrations, in the DFT code, 3 runs (3 to 13 atoms): 7 to 139 s each on 4 vCPUs (AMD EPYC).", "single points in four functionals, with PBE0's charges and bond orders, in the DFT code, 3 runs (3 to 13 atoms): 13 to 92 s each on 4 vCPUs (AMD EPYC).", "CCSD(T) in a triple-zeta basis, and MP2 in a quadruple-zeta one, in the DFT code, 3 runs (13 to 19 atoms): 59 to 382 s each on 16 vCPUs (AMD EPYC).", "CCSD(T) in a triple-zeta basis, and MP2 in a quadruple-zeta one, in the DFT code, 2 runs (3 to 6 atoms): 3 to 5 s each on 4 vCPUs (AMD EPYC).", "search for the saddle point, with the learned potential OrbMol-v2 (19 atoms): 356 s on 4 vCPUs (AMD EPYC).", "PBE0-D3(BJ) saddle search and vibrations, in the DFT code (19 atoms): 85 s on 8 vCPUs (AMD EPYC)."]}